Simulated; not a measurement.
{"formula": "CaVO3", "space_group": "P-1", "property": "quasiparticle band gap", "method": {"name": "G₀W₀ from HSE06, without phonons or spin–orbit coupling, but for the values that name the coupling", "program": "VASP 6.6.1", "known_error": "In our tests on 15 magnetic insulators of 3d metals, G₀W₀ from HSE06 was within 0.45 eV of the measured gap, mostly an optical one, in five of divalent manganese, and 0.8 to 1.8 eV too wide in the others, but in one more, which r²SCAN leaves nearly without a gap, it was 1.1 eV too narrow."}, "notes": ["The d orbitals of V are filled as in the ground state, but neither HSE06 nor G₀W₀ has a U.", "Whether the gap is direct is judged in the zone of the magnetic cell, which is twice as large as the crystal's primitive cell and folds its bands.", "HSE06 can hold up moments and open a false gap in a compound that is really a metal, as many with one d electron or a mixed valence are.", "VASP gives the quasiparticle levels, in the ground state's magnetic order, and our own scripts extrapolate them in k-points and basis and interpolate them between k-points.", "The remaining notes are on the crystal's structure and ground state.", "r²SCAN+U can choose the wrong magnetic order, or give one to a crystal that really has none.", "A U can give moments to a compound with one d electron that really has none, as it does the metal SrVO₃, and VO₂, whose ions really pair."], "caution": "The crystal's structure or ground state is in some doubt; see the notes after the results.", "values": {"band_gap_eV": 1.48, "gap_type": "indirect, but nearly direct", "least_direct_gap_eV": 1.54, "numerical_error_eV": 0.15, "band_gap_with_spin_orbit_eV": 1.47, "band_gap_in_HSE06_eV": 1.61, "quasiparticle_weight_at_valence_top": 0.73, "quasiparticle_weight_at_conduction_bottom": 0.74}, "structure": {"cell": {"a": 5.226, "b": 5.306, "c": 5.38, "alpha": 119.33, "beta": 119.14, "gamma": 90.13}, "sites": [["Ca", "2i", 0.2472, 0.7602, 0.5033], ["V", "1a", 0, 0, 0], ["V", "1e", 0.5, 0.5, 0], ["O", "2i", 0.2311, 0.2106, 0.4999], ["O", "2i", 0.2317, 0.3303, 0.048], ["O", "2i", 0.2857, 0.7992, 0.9842]], "relaxed_in": "r²SCAN+U (U = 1 eV on V)", "starting_structure": "a calculated one from the Alexandria database"}, "ground_state": {"method": "r²SCAN+U", "program": "our DFT code", "energy_above_hull_meV_per_atom": 11, "band_gap_eV": 0.21, "magnetic_order": "antiferromagnetic"}, "notes_on_the_results": {"notes": ["By their charge within the atoms' spheres, the states at the top are 57% V d and 30% O p, and those at the bottom 78% V d. In these runs HSE06's own gap is 1.61 eV, and these two states lie 1.65 eV apart in it. The electrons' permittivity ε∞, in the RPA on HSE06's orbitals, is 5.1 on the finest mesh, and 5.6 on the one before. The quasiparticles' weights Z are 0.73 at the top and 0.74 at the bottom.", "Convergence: meshes of 8 and 12 k-points, with the screening and the empty bands cut off at 100 eV, put the two edge states 1.55 eV apart. Extrapolating the mesh changes that by +0.01 eV, and extrapolating the basis by −0.07 eV. These steps are numerical, and only their sum is G₀W₀'s gap. The basis's effect was found by G₀W₀ from r²SCAN+U on a coarse mesh, with cutoffs of up to 370 eV, and carried to these states by a fit on their orbitals. The gap's numerical error is about ±0.15 eV, mostly from the basis.", "With spin–orbit coupling and the spins along c, the gap is 1.47 eV. The shifts are those of like states in self-consistent r²SCAN+U, at the edges' k-points and others near them in energy. That run has a U of 4 eV, starts from the collinear filling of the d orbitals, and tries no other.", "The remaining notes are on the crystal's structure and ground state.", "The crystal lies 11 meV per atom above another structure of this formula, one from the Materials Project in space group P2_1/c."]}, "run_times": {"this_property": ["Our DFT code, r²SCAN+U single point with band energies (20 atoms, 500 k-points, bands at 5 k-points, spin-polarised): 40 s on 16 vCPUs (AMD EPYC)."]}}